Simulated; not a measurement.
{"fragment": "CCHNH", "formula": "C2H2N", "face": "CoSi₂(110)", "about": "Part of a network of reactions for the thermal atomic layer deposition of CoSi2 on itself. The slab was cut from the crystal at rev-vdW-DF2's lattice (a = 5.349 Å), and is 7.6 Å thick, with its lowest 60% of atoms held and Co and Si outermost. In rev-vdW-DF2 its surface energy is 16% above that of the lowest face that was tried, (111), at chemical potentials midway between those of the film's equilibria with its two neighbouring solids. In rev-vdW-DF2's tests of this slab with Cl, CO and an adatom, a finer k-mesh than the energies' moved an energy of adsorption by up to 0.03 eV (1.8%), a wider cell (where the site was the same) by 0.02 eV (1.3%), and more held layers by 0.03 eV (1.8%), where the percentages are of those energies' mean size.", "method": "Plane-wave PAW DFT. rev-vdW-DF2 made the structures and vibrations, from starts that learned potentials proposed, and r²SCAN+rVV10, optB88-vdW and RPBE are single points on those structures. optB88-vdW is close kin to rev-vdW-DF2, so their agreement shows little, and RPBE has no dispersion, so it binds large fragments too weakly. A star marks what is adsorbed. Each fragment is alone in its cell on a clean face, where a film that grows is crowded and rough. Energies are electronic, with no zero-point energy unless they say so. The slab is Co30Si60, with its lowest 54 atoms held, in a cell of 1.21 nm² by 22.5 Å, with a dipole correction. Its k-mesh is 2×2 shifted for structures and 3×3 shifted for energies, which are extrapolated from a Gaussian smearing of 0.2 eV. Each energy had a search for lower electronic states. rev-vdW-DF2's also tested for a magnet, and the other methods have spin only where it found one. Free molecules and solids were relaxed in rev-vdW-DF2 too, in cells and meshes of their own, and each method has one cutoff for them and the slab. Atoms count as bonded within 1.22 times the sum of their covalent radii plus 0.1 Å, and hollows of different stacking aren't told apart. Wavenumbers are with the slab held still, so by the reduced mass the stretch of a bond to one of its atoms is too low, by up to about half where that atom is much the lighter.", "search": "The learned potential PET-MAD relaxed 112 starts, which were made by docking it at random sites. It then tried 64 changes to the lowest. Another learned potential relaxed 144 more starts. DFT relaxed 3 of the proposed structures.", "known_errors": ["Against 9 binding energies of H, O and small molecules on Ru, Rh and Ir, derived from measurements, the mean absolute error was 0.33 eV (29% of the mean size) in rev-vdW-DF2, 0.49 (43%) in r²SCAN+rVV10, 0.33 (29%) in optB88-vdW and 0.29 (25%) in RPBE. In rev-vdW-DF2, all of them were too strong. RPBE's error is mostly that of NH₃ and two alkanes, which it binds too weakly or not at all. In rev-vdW-DF2, 7 differences between them of over 0.2 eV (0.61 on average) were 25% off, and 100% had the right sign. So rev-vdW-DF2 missed our pass mark (0.2 eV and 25%, with differences under 50% off and 85% right in sign). Trends between faces are barely tested. No measured case had a halogen, a precursor or a large ligand, or was on Mo or a compound.", "A random 75 early fragments were searched again, about three times as hard and from another seed. In rev-vdW-DF2 that found a state over 0.1 eV lower (3% of a mean formation energy) in 6 of them, by at most 0.8 eV. The larger ones among them had had about 50 to 65 starts on PET-MAD, where later ones have 112."], "first_starts_that_became_something_else_on_PET-MAD": {"cyclo[CCHNH]*": 1, "CHCNH*": 1}, "formation_energy_eV": {"reaction": "2 CH4(g) + NH3(g) → CCHNH* + 4.5 H2(g)", "rev-vdW-DF2": 2.49, "r²SCAN+rVV10": 2.68, "optB88-vdW": 2.45, "RPBE": 3.62, "range": "1.17 eV, 42% of their mean size (0.23 eV without RPBE)", "signs": "agree"}, "in_rev-vdW-DF2": {"bonded": "C to 2 Si; N to 1 Co and 1 Si", "bonds_to_the_slab_Å": {"C1–Si(s)": [1.87, 1.89], "N4–Si(s)": [1.88], "N4–Co(s)": [2.03]}, "own_bonds_Å": {"C1–C2": 1.36, "C2–H3": 1.1, "C2–N4": 1.44, "N4–H5": 1.03}, "bader_charge_e": -1.96, "bader_charges_e": {"C1": -1.3, "C2": 0.26, "H3": 0.04, "N4": -1.35, "H5": 0.38}, "work_function_eV": {"clean": 5.09, "with_it": 4.7}, "d_band_centre_of_the_bonded_atoms_when_clean_eV": -1.17, "largest_move_of_a_slab_atom_Å": 0.21, "wavenumbers_cm-1": "235 270 327 447 505 526 709 765 779 991 1202 1254 1470 2997 3332", "poses_and_their_eV_above_it_on_the_structures_mesh": [["C to 2 Si; N to 1 Co and 1 Si", 0.0], ["C to 1 Co and 1 Si; N to 2 Si", 0.05], ["C to 1 Co and 1 Si; N to 1 Co and 1 Si", 0.21]], "structure_Å": "C1 0.00 0.00 1.02; C2 -0.25 1.20 1.60; H3 -1.16 1.42 2.17; N4 0.63 2.32 1.39; H5 0.83 2.86 2.25; Si(s) -1.24 -1.02 0.03; Si(s) 1.50 -0.14 -0.08; Co(s) 2.15 2.09 0.06; Si(s) 0.22 3.49 -0.02"}, "run_times": ["a search for a fragment's poses with the learned potential PET-MAD (95 atoms): 743 s on 16 vCPUs (AMD EPYC).", "relaxations with a learned potential, and not DFT (95 atoms): 46 s on one shared H100.", "rev-vdW-DF2 relaxation of a slab, 4 runs (90 to 95 atoms): 25 to 177 s each on 16 vCPUs (AMD EPYC, Intel Xeon).", "rev-vdW-DF2 single point on a slab, with a search for lower electronic states, 4 runs (90 to 95 atoms): 28 to 1,180 s each on 16 vCPUs (AMD EPYC, Intel Xeon).", "r²SCAN+rVV10 single point on a slab, with a search for lower electronic states, 2 runs (90 to 95 atoms): 234 to 314 s each on 16 vCPUs (Intel Xeon).", "optB88-vdW single point on a slab, with a search for lower electronic states, 2 runs (90 to 95 atoms): 46 to 105 s each on 16 vCPUs (Intel Xeon).", "RPBE single point on a slab, with a search for lower electronic states, 2 runs (90 to 95 atoms): 50 to 89 s each on 16 vCPUs (Intel Xeon).", "rev-vdW-DF2 force constants of an adsorbate by finite differences in the DFT code (95 atoms): 955 s on 16 vCPUs (Intel Xeon)."]}